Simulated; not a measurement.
{"series": "Mg on In's site in different crystals, at a charge of −1, as a scatterer of heat", "what_changes": "the host, in order of its own conductivity", "about": "These values are gathered from the members' own records, and the series may have further members that aren't given here. A pair of members is compared in the methods that have both. The methods disagree on it if two put it in opposite orders, each by more than any stated margin, and it's otherwise too close to tell if one is within that margin. Signs are counted likewise. A percentage is null where the mean size is within the margin. Agreement between methods doesn't show that they're right.", "quantities": [{"quantity": "the thermal resistivity that 1e20 defects per cm³ add at 300 K, in m K/kW", "methods_and_checks": ["Each value is from VASP's force constants in that method, our T-matrix for one defect, and phono3py's Boltzmann equation, with our own sum over the three lowest branches. HSE06 and PBEsol take part of their force constants from r²SCAN, so the three aren't independent. Scattering by free carriers is left out, and for dopants that give them the measured added resistivity is typically four times r²SCAN's. For other impurities r²SCAN's is typically off by a factor of 1.6, either way. Both missed our pass mark of 1.5. Defects nearly always lower the conductivity, so the tally of signs says little here."], "members": [{"member": "In2O3", "note": "It's at 24d (0.2838, 0, 0.25).", "r²SCAN": 4.3, "HSE06": 3.98, "PBEsol": 4.39}, {"member": "ordered InGaZnO4", "r²SCAN": 3.46, "HSE06": 3.35, "PBEsol": 3.56}, {"member": "InAs", "r²SCAN": 13.9, "HSE06": 12.8, "PBEsol": 17.5}, {"member": "InP", "r²SCAN": 15.0, "HSE06": 14.4, "PBEsol": 16.8}, {"member": "InN", "r²SCAN": 6.9, "HSE06": 6.43, "PBEsol": 7.0}], "agreement": {"all methods": {"on_each_member's_sign": {"agree": 5, "disagree": 0}, "on_each_pair's_order": {"agree": 9, "disagree": 1}}, "HSE06 against r²SCAN": {"on_each_member's_sign": {"agree": 5, "disagree": 0}, "on_each_pair's_order": {"agree": 10, "disagree": 0}, "mean_difference": -0.52, "mean_absolute_difference_as_percent_of_the_mean_size": 6.0, "mean_absolute_difference_in_changes_between_members_as_percent_of_their_mean_size": 6.9}, "PBEsol against r²SCAN": {"on_each_member's_sign": {"agree": 5, "disagree": 0}, "on_each_pair's_order": {"agree": 9, "disagree": 1}, "mean_difference": 1.14, "mean_absolute_difference_as_percent_of_the_mean_size": 13.1, "mean_absolute_difference_in_changes_between_members_as_percent_of_their_mean_size": 26.7}}}, {"quantity": "the fall in the conductivity, as a mean over directions, at 300 K with 1e20 defects per cm³, in per cent", "methods_and_checks": ["Each value is from VASP's force constants in that method, our T-matrix for one defect, and phono3py's Boltzmann equation, with our own sum over the three lowest branches. HSE06 and PBEsol take part of their force constants from r²SCAN, so the three aren't independent. Scattering by free carriers is left out, and for dopants that give them the measured added resistivity is typically four times r²SCAN's. For other impurities r²SCAN's is typically off by a factor of 1.6, either way. Both missed our pass mark of 1.5. Defects nearly always lower the conductivity, so the tally of signs says little here."], "members": [{"member": "In2O3", "note": "It's at 24d (0.2838, 0, 0.25).", "r²SCAN": 5.3, "HSE06": 4.7, "PBEsol": 5.1}, {"member": "ordered InGaZnO4", "r²SCAN": 7.9, "HSE06": 7.9, "PBEsol": 7.7}, {"member": "InAs", "r²SCAN": 26.0, "HSE06": 26.7, "PBEsol": 27.4}, {"member": "InP", "r²SCAN": 48.8, "HSE06": 50.2, "PBEsol": 46.9}, {"member": "InN", "r²SCAN": 44.0, "HSE06": 45.1, "PBEsol": 43.2}], "agreement": {"margin": 1.0, "all methods": {"on_each_member's_sign": {"agree": 5, "disagree": 0}, "on_each_pair's_order": {"agree": 10, "disagree": 0}}, "HSE06 against r²SCAN": {"on_each_member's_sign": {"agree": 5, "disagree": 0}, "on_each_pair's_order": {"agree": 10, "disagree": 0}, "mean_difference": 0.52, "mean_absolute_difference_as_percent_of_the_mean_size": 2.9, "mean_absolute_difference_in_changes_between_members_as_percent_of_their_mean_size": 4.1}, "PBEsol against r²SCAN": {"on_each_member's_sign": {"agree": 5, "disagree": 0}, "on_each_pair's_order": {"agree": 10, "disagree": 0}, "mean_difference": -0.34, "mean_absolute_difference_as_percent_of_the_mean_size": 3.4, "mean_absolute_difference_in_changes_between_members_as_percent_of_their_mean_size": 5.8}}}, {"quantity": "the guest's mean stiffness against being moved alone, as a change in per cent from that of the atom that it replaces", "methods_and_checks": ["Each value is from VASP's force constants in that method, our T-matrix for one defect, and phono3py's Boltzmann equation, with our own sum over the three lowest branches. HSE06 and PBEsol take part of their force constants from r²SCAN, so the three aren't independent. Scattering by free carriers is left out, and for dopants that give them the measured added resistivity is typically four times r²SCAN's. For other impurities r²SCAN's is typically off by a factor of 1.6, either way. Both missed our pass mark of 1.5."], "members": [{"member": "In2O3", "note": "It's at 24d (0.2838, 0, 0.25).", "r²SCAN": -52.0, "HSE06": -54.0, "PBEsol": -52.0}, {"member": "ordered InGaZnO4", "r²SCAN": -50.0, "HSE06": -52.0, "PBEsol": -49.0}, {"member": "InAs", "r²SCAN": -26.0, "HSE06": -28.0, "PBEsol": -26.0}, {"member": "InP", "r²SCAN": -27.0, "HSE06": -29.0, "PBEsol": -27.0}, {"member": "InN", "r²SCAN": -31.0, "HSE06": -33.0, "PBEsol": -31.0}], "agreement": {"margin": 2.0, "all methods": {"on_each_member's_sign": {"agree": 5, "disagree": 0}, "on_each_pair's_order": {"agree": 8, "disagree": 0, "too_close_to_tell": 2}}, "HSE06 against r²SCAN": {"on_each_member's_sign": {"agree": 5, "disagree": 0}, "on_each_pair's_order": {"agree": 8, "disagree": 0, "too_close_to_tell": 2}, "mean_difference": -2.0, "mean_absolute_difference_as_percent_of_the_mean_size": 5.4, "mean_absolute_difference_in_changes_between_members_as_percent_of_their_mean_size": 0.0}, "PBEsol against r²SCAN": {"on_each_member's_sign": {"agree": 5, "disagree": 0}, "on_each_pair's_order": {"agree": 8, "disagree": 0, "too_close_to_tell": 2}, "mean_difference": 0.2, "mean_absolute_difference_as_percent_of_the_mean_size": 0.5, "mean_absolute_difference_in_changes_between_members_as_percent_of_their_mean_size": 2.7}}}]}